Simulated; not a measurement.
{"formula": "CsNaTcBr6", "space_group": "P-31c", "property": "Bader charges", "method": {"name": "r²SCAN+rVV10, with Bader's analysis of the density", "program": "our DFT code", "known_error": "In our tests on over 100 crystals, our DFT code's and VASP's mean charges of an element differed by 0.01 e in the median, and by about 0.3 e at most, in perchlorates, where our DFT code's match a calculation with all the electrons."}, "notes": ["A Bader charge is not an oxidation state: in a salt it's usually smaller, and in an alloy it also counts how the atoms share the space.", "Our own script averages the atoms' charges, and gives any maximum of the density on a bond between two like atoms of a non-metal or metalloid to those atoms.", "The remaining notes are on the crystal's structure and ground state.", "Without a U, the gap in r²SCAN+rVV10 of a compound with moments on an open d shell can be several times too narrow.", "r²SCAN+rVV10 can choose the wrong magnetic order, or give one to a crystal that really has none."], "structure": {"cell": {"a": 7.093, "c": 15.638}, "sites": [["Cs", "2b", 0, 0, 0], ["Na", "2c", "1/3", "2/3", 0.25], ["Tc", "2d", "2/3", "1/3", 0.25], ["Br", "12i", 0.0398, 0.3832, 0.6558]], "relaxed_in": "r²SCAN+rVV10", "starting_structure": "a calculated one from the Alexandria database"}, "values": {"mean_charges_e": {"Cs": 0.88, "Na": 0.87, "Tc": 1.46, "Br": -0.53}, "mean_basin_volumes_Å3": {"Cs": 39.6, "Na": 9.3, "Tc": 13.9, "Br": 39.7}}, "ground_state": {"method": "r²SCAN+rVV10", "program": "our DFT code", "energy_above_hull_meV_per_atom": 77, "magnetic_order": "antiferromagnetic"}, "notes_on_the_results": {"notes": ["The basins leave out 12% of the cell, where the density is under 0.001 electrons per bohr³."]}, "run_times": {"this_property": ["Our DFT code, r²SCAN+rVV10 single point with Bader charges (36 atoms, 54 k-points, spin-polarised): 2.2 min on 16 vCPUs (Intel Xeon)."]}}